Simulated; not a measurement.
{"formula": "CuZnV2O7", "space_group": "C2", "property": "surface energy and band edges", "of": {"face": "(1 1 -1)", "terminations": ["3 O, with Cu at 0.13 Å beneath it as cut", "O, with ZnO2 at 0.14 Å beneath it as cut"]}, "method": {"name": "r²SCAN on a slab", "program": "dft"}, "notes": ["The cut breaks 5.5 Cu–O (1.94 to 2.22 Å) and 5.5 Zn–O (1.98 to 2.09 Å) bonds per nm², for the two new faces together.", "The slab's two sides differ, so its energy and stress are their means, and any pair of numbers is in the order of the terminations.", "The slab is bare and stoichiometric. A learned potential (PET-OMat) chose its cut.", "The remaining notes are on the crystal's structure and ground state.", "r²SCAN can choose the wrong magnetic order, or give one to a crystal that really has none."], "caution": "Some of these results are doubtful; see the notes after them.", "structure": {"cell": {"a": 7.597, "b": 8.092, "c": 10.089, "beta": 110.5}, "sites": [["Cu", "4c", 0.197, 0, 0.2369], ["Zn", "4c", 0.1636, 0.8539, 0.7289], ["V", "4c", 0.2254, 0.6544, 0.036], ["V", "4c", 0.2387, 0.1866, 0.5435], ["O", "2a", 0, 0.564, 0], ["O", "2b", 0, 0.2428, 0.5], ["O", "4c", 0.1209, 0.8399, 0.3532], ["O", "4c", 0.1133, 0.0309, 0.8508], ["O", "4c", 0.2376, 0.1809, 0.1246], ["O", "4c", 0.2146, 0.6602, 0.6097], ["O", "4c", 0.2239, 0.511, 0.367], ["O", "4c", 0.2717, 0.3368, 0.8885]], "relaxed_in": "r²SCAN", "starting_structure": "a calculated one from the Materials Project", "slab": {"atoms": 66, "thickness_A": 15.9, "surface_cell": {"a": 5.55, "b": 10.28, "gamma": 105.6}}}, "values": {"mean_surface_energy_J_per_m2": null, "ionisation_energy_eV": null, "electron_affinity_eV": null}, "ground_state": {"method": "r²SCAN", "program": "dft", "energy_above_hull_meV_per_atom": 3, "magnetic_order": "ferromagnetic"}, "notes_on_the_results": {"notes": ["As cut, the slab has an electric field inside, from a polar cut or from charge that passes between its sides, and it wasn't relaxed. Another termination of this face needn't have one. Such a field tilts a slab's levels, and makes its energy depend on its thickness. So its figures are unreliable, and none is given as a value.", "The remaining notes are on the crystal's structure and ground state.", "Without a U, the gap in r²SCAN of a compound with moments on an open d shell can be several times too narrow."], "on_the_method": {"known_error": "None applies, since it gives no value."}}, "run_times": {"this_property": ["The learned potential PET-OMat, first guess at the structure, which DFT may not use (22 atoms): 10 s on 4 vCPUs (Intel Xeon).", "The learned potential PET-OMat, screening and relaxations of candidate slabs, 6 runs: from 2.2 min (at most 96 atoms, 1 face) to 11 min (at most 96 atoms, 13 faces) on 16 vCPUs, summing to 29 min.", "r²SCAN single point, 16 runs (spin-polarised): from 11 s (22 atoms, 48 k-points) to 8.4 min (66 atoms, 8 k-points, cell with vacuum) on 16 vCPUs, summing to 41 min.", "r²SCAN single point, 2 runs (22 atoms, 40 k-points, spin-polarised): 58 s each on 4 vCPUs (Intel Xeon).", "r²SCAN relaxation in a fixed cell, 4 runs (spin-polarised, cell with vacuum): from 83 s (66 atoms, 9 k-points, 6 steps) to 2.8 min (66 atoms, 12 k-points, 8 steps) on 16 vCPUs, summing to 8.1 min.", "r²SCAN single point with band energies, 2 runs (66 atoms, spin-polarised, cell with vacuum): 3.1 min (18 k-points, bands at 22 k-points) and 6.2 min (16 k-points, bands at 38 k-points) on 16 vCPUs (AMD EPYC).", "r²SCAN single point with band energies (22 atoms, 30 k-points, bands at 1 k-point, spin-polarised): 36 s on 4 vCPUs (Intel Xeon).", "HSE06 single point with band energies (22 atoms, 30 k-points, bands at 3 k-points, spin-polarised): 51 s on 16 vCPUs (AMD EPYC).", "HSE06 single point (44 atoms, 9 k-points, spin-polarised, cell with vacuum): 3.0 min on 16 vCPUs (AMD EPYC).", "Together these used 25 vCPU-hours.", "These runs were for 5 cuts of its faces together."]}}